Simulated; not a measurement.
{"formula": "La6AgGa5", "space_group": "Immm", "property": "optical response and colour of a metal", "method": {"name": "r²SCAN", "program": "dft", "known_error": "In our tests on 21 metals, its reflectance near 633 nm missed the measured one by 4 percentage points in the median, but by 19 to 28 in copper, TiN and AuAl₂, and in an earlier test by 38 in VN."}, "notes": ["The spectrum is that of independent particles, without local fields or spin–orbit coupling. The free electrons' damping isn't calculated, but taken as 0.1 eV. The transitions between bands are smeared by 0.1 eV, and their lifetimes, which would smooth peaks and dips, are left out.", "A reflectance is a flat surface's at normal incidence, and the colour is that of its mirror reflection in daylight. They and ε are means over polarisations. The film is free-standing and has that mean ε, and the sunlight is AM1.5G. The sphere is far smaller than the wavelength, and a value for a range is a mean over photon energy.", "r²SCAN misplaces the f levels of La, so the transitions from or to them are unreliable.", "The lowest plasmon is taken as the first energy at which ε₁ rises through zero with an ε₂ under 2, or under 5 if that zero is sharp. The strongest peak of energy loss can lie far higher. Over 8 eV ε₁ often grazes zero, so the plasmon can be many eV wide, and another zero could have counted. Its energy hasn't been tested against measurement."], "structure": {"cell": {"a": 5.348, "b": 7.591, "c": 16.046}, "sites": [["La", "4g", 0, 0.2545, 0], ["La", "8l", 0, 0.2482, 0.332], ["Ag", "2b", 0, 0.5, 0.5], ["Ga", "2c", 0.5, 0.5, 0], ["Ga", "4i", 0, 0, 0.1629], ["Ga", "4j", 0.5, 0, 0.3344]], "relaxed_in": "r²SCAN", "starting_structure": "a calculated one from the Alexandria database"}, "values": {"unscreened_plasma_energy_of_free_electrons_eV": 2.26, "least_unscreened_plasma_energy_over_polarisations_eV": 2.02, "polarisation_of_plasmon_and_onset": "along b", "lowest_plasmon_eV": 12.21, "interband_onset_eV": null, "reflectance_percent": {"450 nm": 58, "550 nm": 61, "633 nm": 60, "650 nm": 60}, "permittivity_at_633_nm": {"ε1": -4.7, "ε2": 23}, "interband_ε2": {"0.5 eV": 48, "0.75 eV": 40, "1 eV": 47, "1.25 eV": 41, "1.5 eV": 32, "2 eV": 22, "3 eV": 10, "5 eV": 7.3}, "plasmonic_quality_−ε1/ε2_at_633_nm": 0.2, "colour_CIELAB": {"L*": 82, "a*": -2, "b*": 2, "C*": 3}, "sunlight_absorbed_by_an_opaque_piece_percent": 39, "daylight_through_a_10_nm_film_percent": 21, "width_of_hyperbolic_range_eV": 0.0, "absorption_of_a_small_sphere_in_water_um2_per_um3": {"400 to 700 nm": 17, "700 to 1350 nm": 4.1}, "mean_interband_ε2_from_800_to_2500_nm": 41}, "ground_state": {"method": "r²SCAN", "program": "dft", "energy_above_hull_meV_per_atom": 63, "magnetic_order": "none"}, "notes_on_the_results": {"notes": ["The free electrons' plasma energy is 2.26 eV (2.4 along a, 2.4 along b and 2.0 along c). The plasmon is given for light polarised along b, where the crystal conducts best. That polarisation's ε₁ first rises through zero at 0.41 eV, but with an ε₂ of 66 that is too damped to count as a plasmon. The lowest zero that is sharp, or has little loss, is the plasmon at 12.21 eV.", "Up to 8 eV, the mean ε₂ of the transitions between bands has a local peak of 7.3 at 5.0 eV. For light polarised along b, the ε₂ of the transitions between bands is already over 1 at 0.3 eV, the lowest energy that is looked at, so no onset is given. A clear window, in which it stays under 1 just above the plasmon, is looked for only where the plasmon lies under 5 eV.", "At 633 nm, depending on the polarisation, it reflects 59% along a, 59% along b and 61% along c, a contrast of 2 points.", "Between 0.5 and 5 eV, a small sphere of it in water absorbs with its most prominent peak at 4.36 eV, where its cross-section for each volume is 79 μm² per μm³ and ε is −2.0 + 5.4i. The sphere's plasmon needs ε₁ near −3.5 and a small ε₂.", "From 1.16 eV to 1.32 eV, ε₁ is negative for one polarisation and positive for another, and that is the widest of several such stretches. But to count as hyperbolic it has to be larger in size than ε₂ in both, and no such range is 0.05 eV wide. Within that stretch it comes nearest at 1.20 eV, where ε is 2.8 + 43i along a, 1.6 + 41i along b and −2.8 + 47i along c."]}, "run_times": {"this_property": ["r²SCAN single point with independent-particle optics (12 atoms, 192 k-points, 96-point k-mesh for the optics, 237 bands, k·p interpolation between the k-points): 3.1 min on 4 vCPUs (AMD EPYC)."]}}